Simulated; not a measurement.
{"formula": "CaZnZr2N4", "space_group": "Cmcm", "property": "lattice thermal conductivity", "of": {"temperature_K": 600}, "method": {"name": "the phonons' Boltzmann equation with three-phonon, four-phonon and isotope scattering, and wave-like tunnelling between branches, on forces from r²SCAN", "program": "The DFT code, phono3py 4.13 and FourPhonon 1.3, with our own scripts for the force constants", "known_error": "In our tests near 300 K, some in PBEsol, crystals that were too anharmonic for this method or had imaginary modes came out at 0.3 to 4 times the measured value."}, "notes": ["The crystal is taken as perfectly ordered, and any mixing of its elements on one kind of site, as in a solid solution, would usually lower the conductivity, and greatly if their masses differ widely.", "Wavevectors q are in the reciprocal axes of the conventional cell."], "caution": "Some of these results are doubtful; see the notes after them.", "structure": {"cell": {"a": 3.292, "b": 10.957, "c": 11.327}, "sites": [["Ca", "4c", 0, 0.101, 0.25], ["Zn", "4c", 0, 0.8385, 0.25], ["Zr", "8f", 0, 0.3667, 0.0506], ["N", "4a", 0, 0, 0], ["N", "4c", 0, 0.4403, 0.25], ["N", "8f", 0, 0.2608, 0.6059]], "relaxed_in": "r²SCAN", "starting_structure": "a calculated one from the Alexandria database"}, "values": {"conductivity_W_per_m_K": null}, "ground_state": {"method": "r²SCAN", "program": "dft", "energy_above_hull_meV_per_atom": 47, "magnetic_order": "none"}, "notes_on_the_results": {"notes": ["The conductivity isn't settled, since at 600 K the calculated widths of its phonons are on average 10.8% of their frequencies, and we trust this perturbation theory only up to 8%. Without four-phonon scattering, whose calculated rates are unsure once they are so high, the mean width would be 7.0%. The fitted force constants give no imaginary phonon.", "The solution itself came to 1.87 W/(m K), as a mean over directions. That and the figures below may be far off, and count as no values. In our tests, crystals that were too anharmonic mostly came out at 0.4 to 0.9 times their measured conductivities, but CuI at 4 times. The force constants were fitted to the forces in 86 randomly displaced supercells, with Born charges found by perturbation theory with r²SCAN.", "By direction, the solution came to 2.34 W/(m K) along a, 1.64 along b and 1.62 along c.", "The heat capacity is 3.03 MJ/(m³ K). In displacements as large as classical thermal motion's, the cubic forces are 19% of the harmonic ones. The strongest bonds set that figure, which says little of a loosely held atom. Over all the modes, most of which carry little heat, the phonons' widths are on average 10.8% of their frequencies, and would be 7.0% without four-phonon scattering. Four-phonon collisions make 25% of the scattering of those that carry the heat.", "Half of the heat is carried by phonons below 123 cm⁻¹, and nine tenths below 406, in a spectrum that reaches 784. Half is carried by free paths of over 1.2 nm, in modes that hold 2.8% of the heat capacity. Half is carried by phonons that are faster than 3.0 km/s, and half by those that live longer than 0.50 ps. These medians follow whichever modes still carry the heat, so more scattering can raise them.", "By frequency, in steps of 100 cm⁻¹ from zero, the shares of the heat are 47, 20, 15, 7, 4 and 3%, with 3% above 600. By branch, counted from the lowest at each wavevector, the first 6 carry 12, 19, 10, 6, 1 and 1%, and the other 42 together 51%.", "These are the 8 modes with the largest shares of the heat on this mesh of 650 wavevectors, each with its number of equivalent wavevectors, its frequency, speed and lifetime, and their joint share: branch 3 at q = (0, 1/5, 0), ×2, 46 cm⁻¹, 7.4 km/s, 8.3 ps, 4.3%; branch 2 at q = (0, 0, 1/5), ×2, 25 cm⁻¹, 4.1 km/s, 28 ps, 4.2%; branch 4 at q = (1/13, 0, 0), ×2, 63 cm⁻¹, 7.9 km/s, 3.1 ps, 2.5%; branch 2 at q = (1/13, 0, 0), ×2, 32 cm⁻¹, 4.0 km/s, 12 ps, 2.4%; branch 3 at q = (0, 0, 1/5), ×2, 42 cm⁻¹, 6.7 km/s, 5.8 ps, 2.4%; branch 2 at q = (1/13, 1/5, 0), ×4, 47 cm⁻¹, 4.7 km/s, 5.5 ps, 2.3%; branch 2 at q = (0, 1/5, 1/5), ×4, 37 cm⁻¹, 4.1 km/s, 7.9 ps, 2.2%; branch 1 at q = (0, 0, 1/5), ×2, 22 cm⁻¹, 3.6 km/s, 15 ps, 1.8%. The modes nearest Γ also stand for the longer waves that the mesh misses, so their shares, and those of the lowest frequencies, depend on the mesh. The four-phonon rates are sampled at random, so the lifetime and share of a mode that is scattered mostly that way can be far off.", "It would be 28% higher without four-phonon scattering, the same with one isotope of each element, and the same by relaxation times, which treat every collision as resisting the flow. Tunnelling between modes gives 41% of it, or 0.77 W/(m K), which is left out of the shares of the heat above. Our own correction for the longest sound waves, which phono3py's mesh samples poorly, gives 7% of the conductivity. In grains of 100 nm, whose walls scatter every phonon, it is 1.74 W/(m K), or 93% as much. That includes 0.77 W/(m K) of tunnelling, which was calculated again with the walls' scattering added to the modes' widths. Of the heat in those grains, tunnelling aside, half is carried below 146 cm⁻¹ and nine tenths below 425, and the lowest three branches carry 34%. With tunnelling, the conductivity within such a grain is 2.24 W/(m K) along a, 1.52 along b and 1.45 along c. Tunnelling isn't calculated again for the mean values without four-phonon scattering and with one isotope of each element, but is held at 0.77 W/(m K).", "By the fitted force constants, the lowest optical mode at Γ is 62 cm⁻¹, moving the atoms mostly along b, with 79% of its kinetic energy on Zr and 14% on Ca; and the lowest mode of the waves that double the cell, at q = (1/2, 1/2, 0), is 36 cm⁻¹, moving the atoms mostly along c, with 94% of its kinetic energy on Ca. Under 40 cm⁻¹ the fit can be off by tens of cm⁻¹, and can hide a weak instability. A mode can be low because its atoms are heavy, so these shares needn't show which atom is held most loosely.", "At 600 K its phonons are strongly damped. Heat then also shifts their frequencies, which is left out, and can change the value by a third or more.", "A separate calculation of its harmonic spectrum, by frozen waves, found no imaginary mode at its own wavevectors.", "The remaining notes are on the crystal's structure and ground state.", "At its size, the gap in r²SCAN is typically 20 to 40% too narrow, by our tests, and can be under half the real one."]}, "run_times": {"this_property": ["Drawing of randomly displaced supercells: 1 s on 4 vCPUs (AMD EPYC).", "r²SCAN single point, 90 runs: from 8 s (48 atoms, 12 k-points) to 30 s (80 atoms, 12 k-points) on 16 vCPUs, summing to 25 min.", "r²SCAN DFPT permittivity and Born charges with their ground state (16 atoms, 180 k-points, 1,200-point k-mesh for the density and further k-points of its own for the field's response): 97 s on 16 vCPUs (AMD EPYC).", "phono3py and FourPhonon, phonon Boltzmann transport with three-phonon scattering and randomly sampled four-phonon processes, after a fit of force constants to given forces (16 atoms, 650 three-phonon q-points): 5.0 min on 16 vCPUs (AMD EPYC).", "Together these used 8.3 vCPU-hours."]}}